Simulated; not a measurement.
{"formula": "Sc2CrCo3", "space_group": "P6_3/mmc", "property": "electric field gradients and quadrupole couplings", "method": {"name": "r²SCAN", "program": "dft", "known_error": "In our tests on 74 crystals, none a known magnet or with a U, 83 quadrupole couplings lay typically 10% from the measured ones, but small ones can be far off, and in four salts with nearly degenerate d orbitals Fe's Mössbauer splittings were mostly 1.6 to 3 times too large."}, "notes": ["The gradients are for atoms at rest. Vzz is the tensor's principal value of largest size. A coupling is the size of eQVzz/h, for the isotope's tabulated quadrupole moment Q (Stone, IAEA, INDC(NDS)-0833, 2021).", "The remaining notes are on the crystal's structure and ground state.", "r²SCAN puts the magnetic metals Cr, Fe and Co too low in energy beside many of their compounds, so one that has been made can seem unstable, most of all where that element is among its competing phases.", "A non-collinear magnetic order, of which none was calculated, may be lower.", "r²SCAN can give a metal moments that are too large, or that the real one lacks, and can choose the wrong order."], "caution": "Some of these results are doubtful; see the notes after them.", "values": {"sites": {"Sc": {"Vzz_1e21_V_per_m2": -0.73, "asymmetry": 0.0, "Vzz_axis": "along c (towards a neighbouring Sc)", "isotope": "45Sc", "quadrupole_coupling_size_MHz": 3.88, "highest_NQR_line_MHz": 0.832}, "Cr": {"Vzz_1e21_V_per_m2": -5.26, "asymmetry": 0.0, "isotope": "53Cr", "quadrupole_coupling_size_MHz": 19.1, "highest_NQR_line_MHz": 9.54}, "Co": {"Vzz_1e21_V_per_m2": -1.11, "asymmetry": 0.75, "isotope": "59Co", "quadrupole_coupling_size_MHz": 11.3, "highest_NQR_line_MHz": 2.27}}}, "structure": {"cell": {"a": 4.899, "c": 8.361}, "sites": [["Sc", "4f", "1/3", "2/3", 0.0707], ["Cr", "2a", 0, 0, 0], ["Co", "6h", 0.8295, 0.659, 0.25]], "relaxed_in": "r²SCAN", "starting_structure": "a calculated one from the Alexandria database"}, "ground_state": {"method": "r²SCAN", "program": "dft", "energy_above_hull_meV_per_atom": 114, "magnetic_order": "ferrimagnetic"}, "notes_on_the_results": {"notes": ["At Cr and Co, a coarser mesh of k-points may change the gradient by up to a quarter, or by 0.04 × 10²¹ V/m² where it is small.", "The gradients are those of the magnetic state, whose order, uneven filling of the orbitals or slight distortion can give a site a gradient or an asymmetry that the structure's symmetry forbids. Where it makes a site's atoms differ, the largest is given. Vzz runs from −0.73 to −0.04 at Sc and from −5.26 to −5.05 at Cr. An NQR line leaves out the hyperfine field of that order, which would split it.", "The remaining notes are on the crystal's structure and ground state.", "In its magnetic order, a distortion shifts atoms by up to 0.01 Å, which is averaged out in the structure that is given."]}, "run_times": {"this_property": ["r²SCAN single point with electric field gradients, 2 runs (12 atoms, spin-polarised): 42 s (600 k-points) and 64 s (1,352 k-points) on 16 vCPUs (AMD EPYC)."]}}